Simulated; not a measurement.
{"film": "amorphous InGaZnO₄ (cooled at 270 K/ps)", "defect": "one H in an oxygen vacancy", "method": "Plane-wave PAW DFT in VASP 6.6.1, with the potentials In_d, Ga_d_GW, Zn, O and H, at 450 eV, in a periodic amorphous cell of about 72 metal atoms, made self-consistent at the one k-point (¼, ¼, ¼). Each run begins with a rough one in PBEsol, which in a charged cell gives a BRMIX warning, as it starts from neutral atoms. Every run is a single point at a structure that r²SCAN relaxed in our DFT code, in a cell that a learned potential had quenched. A defect's structure is a minimum from a search about one site. It needn't be the lowest there, nor its charge the stable one. The cell has one defect for about 100 O, and a uniform background cancels any charge. Its O are matched to the perfect film's by the least movement, which also names any vacant site, and a distance from the defect is from the nearest of that site and its H. r²SCAN and LAK are meta-GGAs, and HSE06 is a screened hybrid. A quadrupole coupling, as NMR sees it, is C_Q = eQV_zz/h, where V_zz is the largest principal value in size of the electric field gradient at the nucleus, with the atoms at rest and no spin. η is that tensor's asymmetry, from 0 to 1, and near 1 the sign of C_Q means little. Q is 2.85783 for ²H, −25.58 for ¹⁷O, 772 for ¹¹⁵In, 107 for ⁷¹Ga and 122 for ⁶⁷Zn, in mb (Pyykkö, Mol. Phys. 116, 1328, 2018), the last good to 8%. The cores are frozen, so their polarisation is left out. The atoms described are any H, any hydroxyl's O, the nearest metal to any H on metal and, where electrons are trapped, the nearby metal or pair of metals whose spheres gain most s electrons in r²SCAN. Beside an H, those must also match the metals that hold the electrons in our DFT code. If that leaves no O or no metal, the most changed one is added, which is that within 4 Å whose 1s level the defect moves most, up or down. In, Ga and Zn count as bonded to O within 2.65, 2.35 and 2.5 Å, and to H within 2.45, 2.2 and 2.25, and H to O within 1.3.", "film's_making": "The film is modelled by 8 cubic, periodic and stoichiometric cells of 168 atoms, with no surface and no hydrogen of their own. A learned potential cooled each from a melt, at 270 K/ps from 1,900 to 700 K, at no pressure. r²SCAN relaxed the cells to zero pressure, though a cube keeps a shear stress of about 1 GPa, and aged them: it put a vacancy (neutral, and +2) or a proton at each O, or a hydride beside each metal atom, relaxed, undid that and relaxed again, and kept any form that was over 0.04 eV lower with no O–O or metal–metal bond. A wider search can still find lower ones. A sputtered or ALD film isn't made so, and its structure may differ.", "known_errors": "Against PySCF's r²SCAN with all electrons in 11 small molecules, the gradients at In, Ga and Zn were on average 10 to 12% too small with the usual potentials, and 2 to 4% with semicore ones, which free the next s and p shells. With either they were about 4% too small at O, and 3% too large at H. In four cells of amorphous InGaZnO₄, semicore potentials raised In's by 10%, Ga's by 9% and Zn's by 4%. No value here is corrected for that. In five defects' cells with the usual potentials, a cutoff of 600 eV or four k-points moved an element's in r²SCAN by under 1% on average. No larger cell was tried, and no second code has repeated a film.", "lab_check": "Against seven measured couplings of Zn, Ga and O in crystalline oxides and hydroxides, r²SCAN's median miss was 20%, which misses our bar of 15%, LAK's 20% and HSE06's 18%. r²SCAN's were 20 to 26% too small at three Ga, 43% at the one Zn, and up to 17% too large at three O. With semicore potentials, which we tried afterwards, its median miss was 18%. We found none at In or H, or in a film.", "series": "Quadrupole couplings: single H atoms in oxygen vacancies in amorphous InGaZnO₄ (cooled at 270 K/ps)", "cell": {"name": "cell 7, site 145", "atoms_with_no_defect": "In24 Ga24 Zn24 O96", "side_Å": 12.9, "film's_density_g/cm³": 5.75}, "charge": "+1", "hydrogen_is": "H on metal", "metals_about_the_vacant_site_in_the_perfect_film": "In2GaZn", "atoms_within_4_Å_of_the_defect_or_described_below,_by_their_numbers_in_this_cell,_xyz_in_Å": "the vacant site: -0.98 -0.13 0.13; H 167: 0.00 0.00 0.00; In 6: 0.09 0.26 1.76; Zn 63: 0.08 0.74 -1.64; O 98: -1.12 2.02 1.44; O 157: -0.58 -1.01 -2.27; O 74: 2.36 -0.87 -0.97; O 165: -1.29 2.24 -1.15; In 9: -3.00 1.80 0.12; Ga 31: 2.00 -2.04 0.39; O 138: 1.67 -1.21 2.02; O 120: 0.44 -2.91 0.02; O 103: 1.96 1.78 -1.60; O 89: -2.36 -2.64 -1.12; O 109: -4.05 0.08 -0.43; O 124: -1.26 0.11 3.32; Ga 26: -0.43 -2.83 -1.60; Ga 35: -0.58 3.31 0.29; O 150: 1.47 1.45 2.81; In 10: -3.54 -1.20 -2.02; Ga 44: 3.37 0.69 -0.83; Zn 59: 2.20 2.56 1.43; O 95: -2.01 -2.67 2.77; O 115: 1.18 3.65 0.22; O 72: 3.60 1.25 0.90; O 110: -0.24 1.74 -3.50; O 113: -3.61 1.89 2.22", "about_this_form": ["The film doesn't go back once this defect is undone, so its changes include a lasting rearrangement."], "nuclei": [{"nucleus": "²H of atom 167", "is": "an H on metal", "neighbours_(and_how_many_O_each_metal_has)": "In at 1.78 Å (4 O), Zn at 1.80 Å (4 O); nearest O at 2.55 and 2.70 Å", "C_Q_MHz": {"r²SCAN": 0.073, "LAK": 0.075, "HSE06": 0.075}, "η": {"r²SCAN": 0.11, "LAK": 0.12, "HSE06": 0.11}}, {"nucleus": "¹⁷O of atom 89", "is": "the most changed O within 4 Å", "neighbours_(and_how_many_O_each_metal_has)": "Ga at 1.99 Å (5 O), In at 2.07 Å (5 O), In at 2.07 Å (4 O)", "from_the_defect_Å": 3.12, "in_the_perfect_film": "Ga at 1.84 Å (4 O), In at 2.12 Å (4 O), In at 2.16 Å (5 O)", "moved_from_there_Å": 0.21, "in_the_perfect_film_in_r²SCAN": {"C_Q_MHz": 5.58, "η": 0.14}, "C_Q_MHz": {"r²SCAN": 5.39, "LAK": 4.91, "HSE06": 5.66}, "η": {"r²SCAN": 0.41, "LAK": 0.4, "HSE06": 0.44}}, {"nucleus": "¹¹⁵In of atom 6", "is": "the nearest metal to an H on metal", "neighbours": "O at 2.07, 2.10, 2.16 and 2.17 Å; H at 1.78 Å; nearest metal Zn at 3.14 Å", "from_the_defect_Å": 1.78, "in_the_perfect_film": "O at 2.05, 2.08, 2.09, 2.15 and 2.20 Å; nearest metal Zn at 3.18 Å", "moved_from_there_Å": 0.12, "in_the_perfect_film_in_r²SCAN": {"C_Q_MHz": 186, "η": 0.95}, "C_Q_MHz": {"r²SCAN": -242, "LAK": -240, "HSE06": -253}, "η": {"r²SCAN": 0.99, "LAK": 0.99, "HSE06": 0.99}}], "other_atoms_within_4_Å": {"columns": "the atom (and its neighbours), its distance from the defect in Å, C_Q in MHz in the perfect film in r²SCAN, the same here in r²SCAN, LAK and HSE06, and η here in r²SCAN", "rows": ["Zn 63 (4 O and 1 H, was 5 O) 1.80 -15.4 -12.4 -12.6 -12.8 0.80", "O 98 (In3Ga) 2.52 -2.65 -2.25 -2.09 -2.35 0.76", "O 157 (Ga2Zn) 2.55 4.55 4.72 4.48 4.88 0.26", "O 74 (Ga2Zn) 2.70 4.66 5.19 4.92 5.34 0.39", "O 165 (InGa2Zn) 2.71 -2.03 1.36 1.29 1.49 0.05", "In 9 (5 O, was 6 O) 2.79 143 -122 -121 -129 0.86", "Ga 31 (4 O) 2.89 12.0 10.0 9.9 10.4 0.64", "O 138 (In2GaZn) 2.89 3.50 2.84 2.65 3.02 0.97", "O 120 (Ga2Zn) 2.95 5.65 5.22 4.86 5.40 0.59", "O 103 (Ga2Zn2) 3.09 2.78 3.31 3.21 3.38 0.47", "O 109 (In2Ga) 3.13 6.02 6.20 5.66 6.48 0.24", "O 124 (In2Ga) 3.20 5.67 5.68 5.22 5.97 0.21", "Ga 26 (5 O, was 4 O) 3.26 14.4 -5.3 -5.4 -5.5 0.27", "Ga 35 (4 O) 3.38 22.2 26.6 26.6 27.5 0.24", "O 150 (InZn3) 3.49 2.77 -2.43 -2.32 2.55 0.99", "In 10 (4 O) 3.51 189 -156 -153 -162 0.66", "Ga 44 (4 O) 3.54 18.1 18.2 18.2 18.9 0.44", "Zn 59 (4 O) 3.67 17.5 17.8 18.2 18.3 0.83", "O 95 (InGaZn) 3.80 3.44 3.43 3.23 3.56 0.44", "O 115 (InGa2Zn) 3.85 2.28 3.01 2.82 3.11 0.44", "O 72 (GaZn3) 3.91 -3.60 -3.63 -3.37 -3.83 0.12", "O 110 (InGaZn2) 3.92 4.31 3.83 3.63 4.02 0.48", "O 113 (In2Ga) 3.92 3.85 4.28 3.94 4.50 0.58"]}, "run_times": ["r²SCAN ground state, with core levels and field gradients, in VASP, 2 runs (168 atoms): 680 to 794 s each on 16 vCPUs (AMD EPYC, Intel Xeon).", "LAK ground state, with core levels and field gradients, in VASP (168 atoms): 885 s on 16 vCPUs (AMD EPYC).", "HSE06 ground state, with core levels and field gradients, in VASP (168 atoms): 2,734 s on 16 vCPUs (Intel Xeon)."]}